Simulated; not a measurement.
{"formula": "Ta2FeCo3", "space_group": "R-3m", "property": "magnetic moments under pressure", "method": {"name": "r²SCAN, from cells of slightly less and more volume with the shape and atoms relaxed, at 0 K", "program": "dft", "known_error": "In our tests of r²SCAN on three strongly magnetic metals, the net moment's fall with pressure was within 12% of the measured one in two of them, but three times too small in YFe₂, and in 29 crystals whose d ln m/d ln V was 1 or more, another meta-GGA found no magnetic order in half, and typically differed by a factor of two in the rest."}, "notes": ["The values leave out spin–orbit coupling.", "The remaining notes are on the crystal's structure and ground state.", "r²SCAN puts the magnetic metals Cr, Fe and Co too low in energy beside many of their compounds, so one that has been made can seem unstable, most of all where that element is among its competing phases.", "r²SCAN can give a metal moments that are too large, or that the real one lacks, and can choose the wrong order."], "structure": {"cell": {"a": 4.849, "c": 11.543}, "sites": [["Ta", "6c", 0, 0, 0.3742], ["Fe", "3a", 0, 0, 0], ["Co", "9d", 0.5, 0, 0.5]], "relaxed_in": "r²SCAN", "starting_structure": "a calculated one from the Alexandria database"}, "values": {"log_moment_slope_with_log_volume": 1.84, "hydrostatic_bulk_modulus_GPa": 204}, "ground_state": {"method": "r²SCAN", "program": "dft", "energy_above_hull_meV_per_atom": 109, "magnetic_order": "ferromagnetic"}, "notes_on_the_results": {"notes": ["With 2% less and more volume (steps of 0.02 in ln V), and the shape and atoms relaxed, in the same magnetic order, the pressure changes by +4.11 and −4.04 GPa, which is a bulk modulus of 204 GPa. Each 1% of volume changes a by 0.36% and c by 0.29%.", "The integral of the spin density's size, which is 1.42 μB per atom, changes by −4.34% when squeezed and by +3.01% when stretched, so d ln m/d ln V is 1.84. The net moment changes by −0.321 and +0.193 μB per formula unit."]}, "run_times": {"this_property": ["r²SCAN relaxation in a fixed cell, 5 runs (6 atoms, 11×11×11 k-mesh, spin-polarised): from 12 s (3 steps) to 24 s (1 step) on 16 vCPUs, summing to 89 s."]}}